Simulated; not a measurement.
{"fragment": "Mo(C6H6)2", "formula": "MoC12H12", "covered_by": "H*, 8 in the cell, or 4.6 a nm²", "abbreviations": {"C6H6": "benzene, C6H6"}, "face": "Mo(110)", "about": "Part of a network of reactions for the thermal atomic layer deposition of Mo on itself. The slab was cut from the crystal at rev-vdW-DF2's lattice (a = 3.149 Å), and is 6.7 Å thick, with its lowest 50% of atoms held. In rev-vdW-DF2's tests of this slab with Cl, CO and an adatom, a finer k-mesh than the energies' moved an energy of adsorption by up to 0.03 eV (1.5%), a wider cell (where the site was the same) by 0.02 eV (0.8%), and more held layers by 0.02 eV (0.9%), where the percentages are of those energies' mean size. ", "method": "Plane-wave PAW DFT in our DFT code. rev-vdW-DF2 made the structures and vibrations, from starts that learned potentials proposed, and r²SCAN+rVV10, optB88-vdW and RPBE are single points on those structures. optB88-vdW is close kin to rev-vdW-DF2, so their agreement shows little. RPBE has no dispersion, so it binds large fragments too weakly, to the slab and to each other. A star marks what is adsorbed. Energies are electronic, with no zero-point energy unless they say so. PET-MAD ran with D3 dispersion. The slab is Mo100, with its lowest 50 atoms held, in a cell of 1.75 nm² by 27.5 Å, with a dipole correction. Its k-mesh is 2×2 shifted for structures and 3×3 for energies, which are extrapolated from a Gaussian smearing of 0.2 eV. Each energy had a search for lower electronic states. rev-vdW-DF2's also tested for a magnet, and the other methods have spin only where it found one. In a bond or a structure the slab's atoms are marked (s) and the layer's (l), and z is from the slab's highest atom under the layer alone. Atoms count as bonded within 1.22 times the sum of their covalent radii plus 0.1 Å, and hollows of different stacking aren't told apart. Wavenumbers are with the slab held still, so by the reduced mass the stretch of a bond to one of its atoms is too low, by up to about half where that atom is much the lighter. The layer is held still too, so the stretch of a heavy atom's bond to one of its light atoms can be several times too low. The layer's copies are spectators, and whatever the equation names is added to them. Every structure has that same count, which stay whole on the slab but are arranged anew, and its energy is taken against the layer alone, as its own search arranged it, which needn't be the lowest way. What is added can squeeze the spectators into the rest of a small cell, which can cost more than on a wide face at this coverage. Only a metal atom that is added, bare or in a complex, may bond to spectators, and not if one of its ligands is their like. Any other bond to one counts as another species, and so as another step. Whether such a layer would form, or last at a process's temperature, isn't tested here.", "the_layer_alone_in_rev-vdW-DF2": {"copies_by_their_bonds": {"H to 3 Mo": 8}}, "known_errors": ["Against 9 binding energies of H, O and small molecules on Ru, Rh and Ir, derived from measurements, the mean absolute error was 0.33 eV (29% of the mean size) in rev-vdW-DF2, 0.49 (43%) in r²SCAN+rVV10, 0.33 (29%) in optB88-vdW and 0.29 (25%) in RPBE. In rev-vdW-DF2, all of them were too strong. RPBE's error is mostly that of NH₃ and two alkanes, which it binds too weakly or not at all. In rev-vdW-DF2, 7 differences between them of over 0.2 eV (0.61 on average) were 25% off, and 100% had the right sign. So rev-vdW-DF2 missed our pass mark (0.2 eV and 25%, with differences under 50% off and 85% right in sign). Trends between faces are barely tested. No measured case had a halogen, a precursor or a large ligand, or was on Mo or a compound.", "In all 26 whole reactions that were checked against tabulated enthalpies (of metal halides, carbonyls and RuO₄), all four methods put the way from the gaseous precursor to the film too far uphill, by a mean 1.6 to 1.9 eV a molecule (47% to 57% of the mean size). Their spread doesn't show this error, and how it's shared among the steps is unknown.", "That check is of clean faces. Among spectators only two values were checked, water's binding among O on Ru and CO's barrier to burning among O on Rh (with 0.44 of a layer, against the measured 0.5), and the mean absolute error was 0.18 eV (20% of the mean size) in rev-vdW-DF2, 0.33 (37%) in r²SCAN+rVV10, 0.18 (21%) in optB88-vdW and 0.27 (30%) in RPBE. These are too few for a pass.", "A lower arrangement may exist. A fragment that is no step's reactant has seldom had such a start.", "Of 161 random states and tops on covered faces, a search twice as long from another seed found one lower by over 0.1 eV for 29 (18%), by 1.12 eV at most, and only a higher one for 25. It found one for 1 of the 2 that had none.", "In 14 random cases with no spin in the narrower cells, VASP's r²SCAN+rVV10 gave the saddles' heights over their two ends within 0.008 eV of this program's on average (1.0% of their mean size), and 0.04 eV at worst."], "search": "The learned potential PET-MAD relaxed 56 starts, and then 32 changes to the lowest. The starts brought the free molecule down onto the layer or into a hole in it, or took its poses from the clean face, so a lower form may lie behind a barrier. Another learned potential relaxed the lowest again. DFT relaxed 5 of the proposed structures.", "reaction": "Mo(C6H6)2(g) → Mo(C6H6)2*", "its_energy_eV": {"covered": {"rev-vdW-DF2": -1.95, "r²SCAN+rVV10": -2.2, "optB88-vdW": -1.8, "RPBE": -0.08, "range": "2.12 eV, 141% of their mean size (0.40 eV without RPBE)", "signs": "agree"}, "clean": {"rev-vdW-DF2": -2.0, "r²SCAN+rVV10": -2.25, "optB88-vdW": -1.86, "RPBE": -0.15}}, "rise_from_the_clean_face_eV": {"rev-vdW-DF2": 0.06, "r²SCAN+rVV10": 0.06, "optB88-vdW": 0.06, "RPBE": 0.07, "range": "0.01 eV, of values near zero (0.00 eV without RPBE)", "signs": "agree"}, "in_rev-vdW-DF2": {"bonded": "C to 3 Mo; C to 1 Mo (×5)", "bonded_on_the_clean_face": "C to 3 Mo; C to 1 Mo (×5)", "bonds_to_the_slab_Å": {"C2–Mo(s)": [2.45, 2.57, 2.59], "C4–Mo(s)": [2.27], "C6–Mo(s)": [2.61], "C8–Mo(s)": [2.32], "C10–Mo(s)": [2.61], "C12–Mo(s)": [2.27]}, "own_bonds_Å": {"Mo1–C2": 2.5, "Mo1–C4": 2.25, "C2–C4": 1.49, "Mo1–C6": 2.34, "C4–C6": 1.46, "Mo1–C8": 2.29, "C6–C8": 1.47, "Mo1–C10": 2.34, "C8–C10": 1.47, "Mo1–C12": 2.26, "C2–C12": 1.49, "C10–C12": 1.46, "Mo1–C14": 2.26, "Mo1–C16": 2.27, "C14–C16": 1.43, "Mo1–C18": 2.27, "C16–C18": 1.42, "Mo1–C20": 2.23, "C18–C20": 1.43, "Mo1–C22": 2.28, "C20–C22": 1.43, "Mo1–C24": 2.27, "C14–C24": 1.43, "C22–C24": 1.42}, "bader_charge_e": -0.62, "bader_charges_e": {"Mo1": 1.12, "C2": -0.3, "C4": -0.32, "C6": -0.22, "C8": -0.29, "C10": -0.22, "C12": -0.32, "C14": -0.14, "C16": -0.11, "C18": -0.12, "C20": -0.14, "C22": -0.11, "C24": -0.12}, "work_function_eV": {"the_layer_alone": 4.85, "with_it": 3.92}, "wavenumbers_cm-1": "35 37 41 82 90 105 127 169 188 231 237 281 334 359 367 374 387 458 477 514 529 534 591 594 607 649 655 664 772 801 806 816 826 830 844 859 865 894 894 900 954 969 973 988 992 1014 1048 1075 1104 1112 1121 1199 1245 1299 1301 1305 1328 1339 1374 1405 1416 1429 1453 2740 3011 3022 3036 3038 3059 3077 3080 3083 3093 3095 3099", "to_the_nearest_spectators_Å": ["H11–H(l) 3.10", "H13–H(l) 3.51", "H5–H(l) 3.53"], "structure_Å": "Mo1 0.00 0.00 4.03; C2 1.07 -0.75 1.89; H3 1.96 -1.38 2.13; C4 -0.23 -1.38 2.26; H5 -0.30 -2.44 2.51; C6 -1.42 -0.54 2.25; H7 -2.39 -0.98 2.50; C8 -1.28 0.92 2.37; H9 -2.14 1.53 2.65; C10 0.05 1.53 2.27; H11 0.14 2.59 2.53; C12 1.23 0.69 2.27; H13 2.21 1.10 2.52; C14 1.19 -0.98 5.68; H15 2.03 -1.66 5.57; C16 1.41 0.43 5.75; H17 2.43 0.82 5.69; C18 0.32 1.33 5.84; H19 0.49 2.41 5.86; C20 -1.02 0.82 5.84; H21 -1.86 1.50 5.85; C22 -1.24 -0.60 5.84; H23 -2.26 -0.98 5.85; C24 -0.15 -1.48 5.74; H25 -0.32 -2.56 5.66; Mo(s) -0.51 -1.53 0.02; Mo(s) 1.28 1.03 0.02; Mo(s) 2.25 -1.57 -0.08; Mo(s) -1.48 1.06 0.06; H(l) 0.73 5.27 1.10; H(l) 5.27 0.15 1.08; H(l) 1.65 -5.01 1.08"}, "run_times": ["a search for a fragment's layers with the learned potential PET-MAD (142 atoms): 2,122 s on 16 vCPUs (AMD EPYC).", "anneals by molecular dynamics, and relaxations with a learned potential, and not DFT (108 atoms): 107 s on one shared H100.", "relaxations with a learned potential, and not DFT, 2 runs (108 to 133 atoms): 2 s each on one shared H100.", "rev-vdW-DF2 relaxation of a slab in our DFT code, 9 runs (108 to 133 atoms): 71 to 1,973 s each on 16 vCPUs (AMD EPYC, Intel Xeon).", "rev-vdW-DF2 single point on a slab in our DFT code, with a search for lower electronic states, 2 runs (108 atoms): 67 to 314 s each on 16 vCPUs (AMD EPYC).", "a search for a fragment's poses with the learned potential PET-MAD (125 atoms): 539 s on 16 vCPUs (AMD EPYC).", "a search for a fragment's poses among spectators with the learned potential PET-MAD, 2 runs (133 atoms): 280 to 845 s each on 16 vCPUs (AMD EPYC, Intel Xeon).", "a run of our DFT code that needed more memory, 3 runs (108 to 133 atoms): 310 to 527 s each on 16 vCPUs (AMD EPYC, Intel Xeon).", "rev-vdW-DF2 single point on a slab in our DFT code, with a search for lower electronic states, 3 runs (108 to 133 atoms): 233 to 820 s each on 32 vCPUs (AMD EPYC).", "r²SCAN+rVV10 single point on a slab in our DFT code, with a search for lower electronic states, 2 runs (108 to 133 atoms): 252 to 486 s each on 16 vCPUs (AMD EPYC, Intel Xeon).", "optB88-vdW single point on a slab in our DFT code, with a search for lower electronic states, 2 runs (108 to 133 atoms): 94 to 178 s each on 16 vCPUs (AMD EPYC).", "RPBE single point on a slab in our DFT code, with a search for lower electronic states, 2 runs (108 to 133 atoms): 73 to 97 s each on 16 vCPUs (AMD EPYC).", "rev-vdW-DF2 force constants of an adsorbate by finite differences in our DFT code, 5 runs (133 atoms): 1,235 to 4,230 s each on 16 vCPUs (AMD EPYC, Intel Xeon)."]}